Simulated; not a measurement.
{"material": "amorphous SiO₂/largely crystalline HfO₂ with an oxide layer of 50% Al and 50% Hg", "family": "dipole layers between amorphous silica and largely crystalline hafnia", "design": {"dopant": "Hg", "codopant": "Al", "share": 50}, "added_cations_1e14_per_cm2": {"Al": 3.63, "Hg": 3.63}, "method": "Learned potentials made this structure. NEP89 quenched the two films, and PET-MAD relaxed them, and then, with every mass set to 25 u, melted the middle of the stack at 5000 K, held it at 3200 K for 4.5 ps, cooled it to 1400 K in 9 ps and then to 100 K, and relaxed it. r²SCAN at 500 eV (PAW, Γ point, dipole correction) then relaxed it for up to 12 steps, towards 0.12 eV/Å. Atoms tagged 0 stayed where the potentials put them, and those tagged 2 moved as one body. The undoped stacks' and crystalline oxides' values were calculated beforehand in the DFT code, with the same PAW files. A threshold shift is the vacuum step of a blank, which is the same stack with a layer of HfO₂, less this stack's.", "check_against_measurements": "This method missed its check: for six elements, differences between mean shifts were 0.32 V off, where 0.25 was allowed and predicting no change gives 0.44. That supports a large change's direction, and not its size. The other quantities are unchecked. Measured with Al alone, in other stacks: +40 mV for each 10¹⁴/cm² (Suarez-Segovia et al., IEEE Electron Device Letters), and +0.12 V for 0.56 nm of its oxide (Zheng et al., IEEE Transactions on Electron Devices, 2022). No measured shift was compared for Hg.", "limits": "There is no silicon channel, gate metal or fixed charge, and the layer was put at the interface by hand. The potentials have no explicit long-range electrostatics. PET-MAD's energies favour large dipoles more than r²SCAN's do, so it probably exaggerates differences between layers. The slab's free faces can set its gap. The melt's height is fixed by an assumed volume for each oxide, which the added thickness mostly repeats.", "note": "This is one small glass. Its step scatters from glass to glass by 0.6 to 1.2 V, depending on the layer, so only the mean of many is a prediction. A state's shares are as the DFT code divides it among the atoms, and another division would give other shares.", "zero_of_the_shifts": "The blank only adds HfO₂ to HfO₂, which should shift nothing, yet its vacuum step lies 0.26 ± 0.05 V from that of the stack with no layer, for an unknown cause. So the zero of these shifts is unsure by about that much, and those from the blank were mostly more negative than the measured ones.", "threshold_shift_of_all_cells_V": {"mean": -0.323, "standard_error": 0.075, "cells": 103, "mean_from_the_stack_with_no_layer": -0.052}, "left_out_of_the_mean_because": "the gap was under 0.2 eV", "r2SCAN": {"vacuum_step_hafnia_less_silica_eV": -1.263, "slab_gap_eV": 0.02, "highest_filled_state_shares": {"O": 0.94, "Si": 0.0, "Hf": 0.04, "Hg": 0.02, "Al": 0.0}, "lowest_empty_state_shares": {"O": 0.73, "Si": 0.01, "Hf": 0.02, "Hg": 0.24, "Al": 0.01}, "threshold_shift_V": 0.16, "largest_force_left_eV_per_angstrom": 0.579, "dopants": {"Al": {"effective_coordination_number": 4.29, "oxygen_bond_angstrom": 1.817, "share_of_its_oxygens_on_Si": 0.13, "share_of_its_oxygens_on_Hf": 0.8}, "Hg": {"effective_coordination_number": 1.93, "oxygen_bond_angstrom": 2.148, "share_of_its_oxygens_on_Si": 0.33, "share_of_its_oxygens_on_Hf": 0.5}}, "Si_O_Si_bridges": 40, "oxygens_on_one_Si": 18, "O_O_bonds": 0}, "structure_from_the_learned_potentials": {"cell_angstrom": [10.5, 10.5, 29.0], "elements": "O Si O Si O O Si Si O Si O Si O O O O Si O O O O Si Si O O O Si O O O O O Si O O O O Si O O O O Si O O Si Si Si O O O Si O O Si O O O O O O Si Si O O O O O Si Si Si Si O O O O O Hf O Hf O Hf O O O O Hf O O O Hf O O O Hf Hf O O O O O Hf O O O Hf O O O O O Hf Hf Hf Hf Hf Hf O O Hf O O O O Hf Hf O Hf O O Hf O Hf O O O O Hf Hf Hf O O O O O Hg Al O O O O O Al Al Al Hg O O O Hg O Hg", "tags": "110001111000001110101000011001101010100010010100000011001001111111111100121211121111221212211211111221221222122112122122212212122222111122121211111111111111111111", "positions_angstrom": [[9.235, 3.271, 13.639], [6.748, 3.927, 11.023], [5.775, 4.204, 5.724], [0.482, 7.724, 6.368], [7.397, 4.171, 7.734], [2.548, 3.72, 10.253], [7.508, 0.132, 11.677], [5.266, 4.129, 15.326], [0.124, 1.675, 15.212], [7.151, 4.893, 6.288], [1.87, 5.605, 8.603], [2.647, 4.184, 8.613], [4.549, 8.046, 6.626], [10.038, 4.964, 7.599], [6.743, 2.867, 9.766], [8.363, 0.11, 17.438], [5.856, 6.859, 10.089], [0.224, 9.252, 5.823], [7.226, 7.772, 10.062], [6.677, 8.81, 7.738], [8.309, 9.453, 12.426], [1.114, 0.074, 6.276], [10.056, 5.0, 5.968], [2.691, 8.866, 8.529], [0.391, 0.531, 7.644], [1.496, 5.518, 11.882], [1.701, 3.937, 11.697], [0.072, 7.45, 7.943], [1.223, 1.496, 5.495], [10.248, 6.145, 10.125], [0.306, 3.076, 11.559], [8.544, 4.627, 5.464], [3.069, 8.539, 10.116], [0.797, 4.043, 5.488], [8.356, 4.085, 11.328], [3.434, 2.932, 5.779], [7.156, 10.308, 10.109], [5.918, 7.465, 7.257], [4.088, 4.281, 7.878], [10.306, 6.548, 5.486], [2.275, 3.586, 13.205], [8.363, 1.619, 7.829], [0.286, 5.98, 8.624], [10.298, 7.447, 12.534], [2.669, 10.062, 6.329], [7.206, 0.219, 16.145], [9.507, 0.617, 8.452], [7.537, 9.067, 9.084], [5.611, 6.534, 8.549], [2.092, 7.518, 6.316], [8.942, 9.605, 8.556], [4.738, 3.371, 6.682], [8.394, 1.529, 12.011], [9.956, 1.113, 9.922], [7.131, 2.637, 8.219], [1.788, 3.089, 7.741], [7.932, 1.511, 15.16], [5.706, 2.26, 7.452], [6.842, 6.506, 6.32], [6.764, 3.895, 14.639], [3.139, 9.967, 10.854], [9.299, 2.506, 15.076], [2.464, 4.391, 14.639], [6.116, 5.445, 10.819], [5.959, 3.213, 12.198], [4.465, 7.685, 10.473], [6.13, 0.417, 12.456], [2.523, 0.198, 15.751], [9.246, 2.938, 12.043], [0.643, 6.78, 11.365], [1.808, 2.898, 6.104], [3.081, 8.616, 6.964], [9.069, 0.077, 19.944], [2.109, 9.006, 23.532], [7.861, 5.273, 17.658], [5.609, 9.004, 23.528], [7.866, 9.266, 15.563], [7.864, 5.48, 15.52], [6.564, 3.0, 19.034], [3.86, 2.606, 23.094], [6.195, 0.884, 17.381], [2.522, 3.944, 18.042], [1.335, 8.138, 16.758], [2.395, 3.54, 16.035], [3.862, 4.076, 21.704], [7.361, 4.075, 21.713], [5.965, 4.632, 18.189], [2.118, 6.563, 23.477], [9.031, 2.371, 18.974], [0.359, 4.079, 21.716], [7.359, 2.602, 23.099], [0.565, 10.376, 17.753], [5.523, 0.336, 19.913], [9.109, 6.562, 23.484], [3.942, 6.825, 19.447], [4.35, 1.309, 16.497], [9.558, 7.022, 15.799], [3.673, 10.319, 17.896], [0.671, 5.524, 17.632], [2.113, 3.754, 23.524], [7.363, 1.35, 21.513], [6.264, 1.935, 13.72], [3.868, 6.604, 21.518], [0.352, 1.353, 21.518], [3.903, 5.465, 17.934], [5.612, 5.193, 22.001], [0.357, 9.324, 21.719], [7.362, 6.602, 21.522], [9.536, 7.913, 18.598], [3.858, 9.324, 21.712], [9.107, 3.753, 23.532], [0.59, 6.733, 19.407], [9.539, 4.122, 18.254], [3.861, 7.855, 23.105], [9.664, 9.1, 16.843], [0.359, 7.858, 23.112], [9.109, 5.194, 22.008], [2.092, 0.384, 19.945], [5.61, 1.31, 23.464], [7.359, 7.854, 23.109], [3.858, 1.349, 21.513], [3.582, 2.297, 18.475], [7.361, 9.322, 21.714], [5.611, 6.56, 23.478], [8.976, 8.257, 13.844], [0.358, 2.606, 23.102], [2.117, 5.271, 19.851], [5.61, 10.438, 21.995], [0.361, 6.605, 21.527], [9.107, 9.005, 23.536], [2.108, 10.441, 22.001], [5.607, 3.752, 23.525], [0.224, 1.123, 19.353], [2.213, 7.886, 19.318], [0.837, 2.974, 18.586], [9.508, 5.298, 19.838], [2.108, 1.314, 23.469], [9.108, 10.442, 22.002], [7.294, 1.175, 19.194], [2.112, 5.195, 22.002], [1.55, 5.706, 14.864], [9.105, 1.311, 23.475], [10.396, 9.48, 14.915], [1.759, 7.774, 10.711], [5.919, 5.571, 16.102], [3.349, 9.416, 13.241], [3.8, 0.79, 19.489], [5.482, 5.398, 19.946], [5.491, 7.948, 19.069], [9.185, 3.771, 16.11], [1.742, 0.281, 13.065], [4.04, 4.996, 14.567], [2.153, 9.68, 17.244], [0.758, 6.574, 16.15], [1.078, 0.328, 14.677], [4.282, 7.195, 14.142], [7.694, 6.75, 14.028], [4.624, 2.561, 14.65], [5.09, 3.353, 16.78], [1.171, 0.406, 10.826], [5.75, 0.345, 15.193], [7.499, 7.81, 19.158]]}, "structure_after_r2SCAN": {"cell_angstrom": [10.5, 10.5, 29.0], "elements": "O Si O Si O O Si Si O Si O Si O O O O Si O O O O Si Si O O O Si O O O O O Si O O O O Si O O O O Si O O Si Si Si O O O Si O O Si O O O O O O Si Si O O O O O Si Si Si Si O O O O O Hf O Hf O Hf O O O O Hf O O O Hf O O O Hf Hf O O O O O Hf O O O Hf O O O O O Hf Hf Hf Hf Hf Hf O O Hf O O O O Hf Hf O Hf O O Hf O Hf O O O O Hf Hf Hf O O O O O Hg Al O O O O O Al Al Al Hg O O O Hg O Hg", "tags": "110001111000001110101000011001101010100010010100000011001001111111111100121211121111221212211211111221221222122112122122212212122222111122121211111111111111111111", "positions_angstrom": [[9.338, 3.397, 13.514], [6.709, 3.99, 10.959], [5.775, 4.204, 5.724], [0.482, 7.724, 6.368], [7.397, 4.171, 7.734], [2.602, 3.706, 10.216], [7.538, 0.244, 11.552], [5.305, 4.301, 15.076], [0.229, 1.769, 15.101], [7.151, 4.893, 6.288], [1.87, 5.605, 8.603], [2.647, 4.184, 8.613], [4.549, 8.046, 6.626], [10.038, 4.964, 7.599], [6.762, 2.877, 9.763], [8.485, 0.333, 17.227], [5.812, 6.889, 10.08], [0.224, 9.252, 5.823], [7.172, 7.823, 10.102], [6.677, 8.81, 7.738], [8.42, 9.601, 12.266], [1.114, 0.074, 6.276], [10.056, 5.0, 5.968], [2.691, 8.866, 8.529], [0.391, 0.531, 7.644], [1.562, 5.577, 11.765], [1.721, 3.992, 11.591], [0.072, 7.45, 7.943], [1.223, 1.496, 5.495], [10.222, 6.156, 10.115], [0.284, 3.201, 11.39], [8.544, 4.627, 5.464], [3.055, 8.558, 10.107], [0.797, 4.043, 5.488], [8.305, 4.213, 11.285], [3.434, 2.932, 5.779], [7.138, 10.38, 10.02], [5.918, 7.465, 7.257], [4.088, 4.281, 7.878], [10.306, 6.548, 5.486], [2.286, 3.608, 13.073], [8.363, 1.619, 7.829], [0.286, 5.98, 8.624], [10.268, 7.436, 12.477], [2.669, 10.062, 6.329], [7.304, 0.362, 15.968], [9.507, 0.617, 8.452], [7.537, 9.067, 9.084], [5.611, 6.534, 8.549], [2.092, 7.518, 6.316], [8.942, 9.605, 8.556], [4.738, 3.371, 6.682], [8.361, 1.675, 11.926], [9.97, 1.08, 9.932], [7.131, 2.637, 8.219], [1.788, 3.089, 7.741], [8.033, 1.618, 14.961], [5.706, 2.26, 7.452], [6.842, 6.506, 6.32], [6.829, 4.008, 14.45], [3.245, 9.966, 10.88], [9.406, 2.602, 14.928], [2.565, 4.545, 14.41], [6.064, 5.485, 10.816], [5.883, 3.266, 12.102], [4.409, 7.656, 10.476], [6.161, 0.462, 12.356], [2.679, 0.203, 15.624], [9.247, 3.075, 11.924], [0.65, 6.812, 11.304], [1.808, 2.898, 6.104], [3.081, 8.616, 6.964], [9.221, 0.31, 19.677], [2.252, 9.281, 23.252], [7.972, 5.48, 17.388], [5.752, 9.279, 23.247], [7.934, 9.376, 15.435], [7.96, 5.576, 15.319], [6.71, 3.247, 18.757], [4.003, 2.882, 22.814], [6.305, 1.116, 17.146], [2.658, 4.148, 17.754], [1.277, 8.266, 16.491], [2.473, 3.692, 15.818], [4.005, 4.351, 21.423], [7.504, 4.35, 21.432], [6.062, 4.851, 17.914], [2.261, 6.838, 23.196], [9.177, 2.593, 18.749], [0.502, 4.354, 21.435], [7.502, 2.877, 22.818], [0.704, 10.512, 17.552], [5.659, 0.587, 19.642], [9.252, 6.837, 23.203], [4.047, 7.063, 19.16], [4.417, 1.477, 16.333], [9.589, 7.066, 15.466], [3.812, 10.474, 17.737], [0.775, 5.704, 17.377], [2.256, 4.03, 23.243], [7.506, 1.625, 21.232], [6.328, 2.031, 13.579], [4.01, 6.879, 21.237], [0.494, 1.628, 21.237], [4.006, 5.691, 17.682], [5.755, 5.468, 21.72], [0.5, 9.6, 21.438], [7.505, 6.878, 21.241], [9.615, 8.098, 18.349], [4.001, 9.599, 21.431], [9.25, 4.028, 23.251], [0.701, 6.958, 19.113], [9.674, 4.326, 18.013], [4.004, 8.13, 22.824], [9.772, 9.29, 16.665], [0.502, 8.133, 22.831], [9.252, 5.469, 21.727], [2.225, 0.594, 19.682], [5.753, 1.585, 23.184], [7.502, 8.13, 22.828], [4.001, 1.624, 21.232], [3.692, 2.472, 18.221], [7.504, 9.597, 21.433], [5.754, 6.835, 23.197], [9.037, 8.402, 13.696], [0.501, 2.881, 22.822], [2.257, 5.632, 19.585], [5.753, 10.713, 21.714], [0.504, 6.88, 21.246], [9.25, 9.281, 23.256], [2.251, 10.717, 21.72], [5.75, 4.027, 23.244], [0.371, 1.355, 19.094], [2.374, 8.24, 18.779], [0.981, 3.219, 18.382], [9.66, 5.572, 19.556], [2.25, 1.589, 23.188], [9.25, 10.717, 21.721], [7.453, 1.422, 18.937], [2.255, 5.47, 21.721], [1.592, 5.81, 14.611], [9.248, 1.586, 23.194], [10.43, 9.62, 14.692], [1.693, 7.892, 10.698], [6.005, 5.759, 15.842], [3.754, 9.665, 13.078], [3.926, 1.036, 19.288], [5.616, 5.675, 19.655], [5.592, 8.169, 18.725], [9.272, 3.875, 15.945], [1.871, 0.349, 13.007], [4.111, 5.118, 14.291], [2.276, 9.59, 17.327], [0.801, 6.694, 15.851], [1.194, 0.404, 14.62], [5.502, 7.746, 13.88], [7.533, 6.994, 13.886], [4.69, 2.624, 14.504], [5.11, 3.58, 16.562], [1.004, 0.478, 11.137], [5.833, 0.399, 15.033], [7.589, 8.038, 18.867]]}, "run_times": ["melt and quench of 2 cells with the learned potential PET-MAD, 64 runs (162 atoms): 2,296 to 6,358 s each on 4 vCPUs (AMD EPYC, Intel Xeon).", "r²SCAN relaxation, 126 runs (162 atoms): 115 to 1,462 s each on 16 vCPUs (AMD EPYC, Intel Xeon).", "HSE06 single point, 4 runs (162 atoms): 617 to 666 s each on 16 vCPUs (AMD EPYC)."]}